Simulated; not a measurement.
{"formula": "K2CrHf2Se6", "space_group": "C2/m", "property": "band gap", "method": {"name": "HSE06, without phonons or spin–orbit coupling, but for the values that name the coupling", "program": "dft", "known_error": "In our tests on 44 magnetic insulators of 3d metals, HSE06 missed the measured gap, mostly an edge of absorption, by 0.7 eV on average, and was usually too wide."}, "notes": ["Whether the gap is direct is judged in the zone of the magnetic cell, which is twice as large as the crystal's primitive cell and folds its bands.", "HSE06 can open a false gap in a magnetic chalcogenide, pnictide or intermetallic compound of V, Cr, Fe, Co or Ni that is really a metal, or make a real gap far too wide: in one of our tests three times the measured one.", "That is with the moments along c, and is only an estimate, since a magnet's band edges may be other states in the two methods.", "The remaining notes are on the crystal's structure and ground state.", "r²SCAN+rVV10 can choose the wrong magnetic order, or give one to a crystal that really has none.", "r²SCAN puts the magnetic metals Cr, Fe and Co too low in energy beside many of their compounds, so this crystal's energy above the hull may be too high."], "structure": {"cell": {"a": 6.616, "b": 11.56, "c": 8.02, "beta": 105.7}, "sites": [["K", "4g", 0, 0.1621, 0], ["Cr", "2c", 0, 0, 0.5], ["Hf", "4h", 0, 0.3288, 0.5], ["Se", "4i", 0.2661, 0, 0.3132], ["Se", "8j", 0.2396, 0.1672, 0.6988]], "relaxed_in": "r²SCAN+rVV10", "starting_structure": "a calculated one from the Alexandria database"}, "values": {"band_gap_eV": 1.27, "gap_type": "indirect", "least_direct_gap_eV": 1.34, "band_gap_with_spin_orbit_eV": 1.27}, "ground_state": {"method": "r²SCAN+rVV10", "program": "dft", "energy_above_hull_meV_per_atom": 3, "band_gap_eV": 0.37, "band_gap_with_spin_orbit_eV": 0.37, "magnetic_order": "antiferromagnetic"}, "notes_on_the_results": {"notes": ["Spin–orbit coupling doesn't change the gap in r²SCAN+rVV10 on this structure, and so is taken not to change HSE06's."]}, "run_times": {"this_property": ["HSE06 single point with band energies (22 atoms, 18 k-points, bands at 6 k-points, spin-polarised): 90 s on 32 vCPUs (Intel Xeon)."]}}